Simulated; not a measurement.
{"formula": "Ba4Bi3O10", "space_group": "I4/mmm", "property": "surface energy and work function", "of": {"face": "(1 0 3)", "terminations": ["BiO, with O at 0.30 Å and BiO at 0.59 Å beneath it as cut", "O, with Ba at 0.27 Å beneath it as cut"]}, "method": {"name": "r²SCAN on a slab", "program": "dft", "known_error": "In our r²SCAN tests, work functions were 0.2 eV too low on average and up to 0.7 (37 faces of 16 crystals), and five elements' mean surface energies within 21% of measurement; compounds' are untested."}, "notes": ["The surface stress is rough: in our test on one face of a metal, it went from 0.8 to 1.9 N/m with the mesh and the thickness.", "The cut breaks 21.8 Ba–O (2.92 to 3.12 Å) and 6.8 Bi–O (2.19 to 2.23 Å) bonds per nm², for the two new faces together.", "The slab's two sides differ, so its energy and stress are their means, and any pair of numbers is in the order of the terminations.", "The slab is bare and stoichiometric. A learned potential (PET-OMat) chose its cut and starting positions, from which r²SCAN relaxed it, with its middle held. A reconstruction may have been missed, and no other thickness was tried.", "The values leave out spin–orbit coupling."], "caution": "The crystal's structure or ground state is in some doubt; see the notes after the results.", "values": {"mean_surface_energy_J_per_m2": 0.58, "work_function_eV": [3.96, 3.37], "mean_tensile_surface_stress_averaged_over_directions_N_per_m": 1.2, "outer_atoms_move_out_from_slab_middle_A": [{"O": -0.4, "Bi": -0.11}, {"O": -0.83}]}, "structure": {"cell": {"a": 4.373, "c": 30.909}, "sites": [["Ba", "4e", 0, 0, 0.296], ["Ba", "4e", 0, 0, 0.4306], ["Bi", "2a", 0, 0, 0], ["Bi", "4e", 0, 0, 0.1427], ["O", "4c", 0, 0.5, 0], ["O", "4e", 0, 0, 0.0706], ["O", "4e", 0, 0, 0.2138], ["O", "8g", 0, 0.5, 0.1414]], "relaxed_in": "r²SCAN", "starting_structure": "a calculated one from the Alexandria database", "slab": {"atoms": 51, "thickness_A": 12.1, "surface_cell": {"a": 4.37, "b": 16.93, "gamma": 97.4}}}, "ground_state": {"method": "r²SCAN", "program": "dft", "energy_above_hull_meV_per_atom": 22, "magnetic_order": "none"}, "notes_on_the_results": {"notes": ["Another cut of this face gives 0.54 J/m², as the mean of its two sides.", "The remaining notes are on the crystal's structure and ground state.", "Another structure of this formula, one built by analogy with a form of Ba₄Sn₃O₁₀, in space group P-1, lies 22 meV per atom below the crystal.", "By the formula's charges, its Bi has a partly filled s shell, so in the real crystal those ions may split into two valences and open a gap. In our tests BaBiO₃, SrBiO₃ and BiO₂ were metals with one Bi site, but had gaps in lower forms with two."]}, "run_times": {"this_property": ["The learned potential PET-OMat, first guess at the structure, which DFT may not use (17 atoms): 8 s on 4 vCPUs (AMD EPYC).", "The learned potential PET-OMat, screening and relaxations of candidate slabs, 5 runs: from 92 s (at most 112 atoms, 1 face) to 8.3 min (at most 112 atoms, 13 faces) on 16 vCPUs (AMD EPYC), summing to 24 min.", "r²SCAN relaxation in a fixed cell, 5 runs (cell with vacuum): from 21 s (17 atoms, 81 k-points, 5 steps) to 9.0 min (51 atoms, 27 k-points, 10 steps) on 16 vCPUs, summing to 22 min.", "r²SCAN single point, 9 runs: from 15 s (17 atoms, 169 k-points, cell with vacuum) to 11 min (34 atoms, 494 k-points) on 16 vCPUs (Intel Xeon), summing to 44 min.", "Together these used 24 vCPU-hours.", "These runs were for 5 cuts of its faces together."]}}